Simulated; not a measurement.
{"formula": "SrPuBr6", "space_group": "R-3", "property": "band gap", "method": {"name": "HSE06, without phonons or spin–orbit coupling", "program": "dft", "known_error": "We have no test on such magnets, and in our tests on four magnetic dioxides of actinides HSE06 missed the measured gap by 0.3 eV on average."}, "notes": ["Spin–orbit coupling, which is left out, splits a partly filled f shell, and may change this gap markedly.", "Coordinates of k are in the reciprocal axes of the conventional cell.", "The remaining notes are on the crystal's structure and ground state.", "A partly filled 5f shell has several states in r²SCAN, and a calculation can end in one that is up to 0.1 eV per atom above the lowest, with another gap and another ranking of the magnetic orders.", "r²SCAN puts the filled 5f levels of plutonium too high and the empty ones too low, so the real gap may be much wider than r²SCAN's, as it was by 1.5 to 2 eV in our tests of three dioxides.", "r²SCAN+rVV10 can choose the wrong magnetic order, or give one to a crystal that really has none."], "caution": "The crystal's structure or ground state is in some doubt; see the notes after the results.", "values": {"band_gap_eV": 2.1, "gap_type": "direct", "valence_top_at": "zone-boundary point k = (0, 0, 1.5)", "conduction_bottom_at": "zone-boundary point k = (0, 0, 1.5)", "least_direct_gap_eV": 2.1, "band_gap_with_spin_orbit_eV": null}, "structure": {"cell": {"a": 6.949, "c": 19.983}, "sites": [["Sr", "3a", 0, 0, 0], ["Pu", "3b", 0, 0, 0.5], ["Br", "18f", -0.0024, 0.3616, 0.0857]], "relaxed_in": "r²SCAN+rVV10", "starting_structure": "a calculated one from the Alexandria database"}, "ground_state": {"method": "r²SCAN+rVV10", "program": "dft", "energy_above_hull_meV_per_atom": 32, "band_gap_eV": 0.88, "band_gap_with_spin_orbit_eV": 0.95, "magnetic_order": "ferromagnetic", "kind_of_order_is_decided_in_this_method": false}, "notes_on_the_results": {"notes": ["Both edges belong to the majority spin.", "HSE06 with spin–orbit coupling isn't set up here for magnets. The change that the coupling makes in r²SCAN+rVV10 would leave a gap of 2.17 eV, but what it does to this partly filled shell there needn't hold in HSE06.", "The remaining notes are on the crystal's structure and ground state.", "The ground state's moments on plutonium are the spins alone, without the orbital moments that spin–orbit coupling brings. The real moments on plutonium, and their order, may be quite different, or they may vanish.", "The magnetic order is undecided, since the lowest states are too close to rank with confidence.", "The gap depends on the order: in r²SCAN+rVV10 and on the same k-points, another state, with opposed spins and no net moment, has a gap that is 0.09 eV wider."]}, "run_times": {"this_property": ["HSE06 single point with band energies, 2 runs (8 atoms, 3×3×3 k-mesh, bands at 3 k-points, spin-polarised): 1.7 to 4.2 min each on 16 vCPUs (Intel Xeon).", "PBEsol+U single point, 2 runs (8 atoms, 16 k-points, spin-polarised): 10 to 13 s each on 4 vCPUs (Intel Xeon).", "PBEsol+U search for the lowest filling of the orbitals (8 atoms, 16 k-points, spin-polarised, light settings): 1.8 min on 4 vCPUs (Intel Xeon).", "Together these used 1.7 vCPU-hours."]}}